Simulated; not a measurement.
{"material": "amorphous SiO₂/largely crystalline HfO₂ with an oxide layer of 75% Al and 25% Te", "family": "dipole layers between amorphous silica and largely crystalline hafnia", "design": {"dopant": "Al", "codopant": "Te", "share": 25}, "added_cations_1e14_per_cm2": {"Al": 5.44, "Te": 1.81}, "method": "Learned potentials made this structure. NEP89 quenched the two films, and PET-MAD relaxed them, and then, with every mass set to 25 u, melted the middle of the stack at 5000 K, held it at 3200 K for 4.5 ps, cooled it to 1400 K in 9 ps and then to 100 K, and relaxed it. r²SCAN at 500 eV (PAW, Γ point, dipole correction) then relaxed it for up to 12 steps, towards 0.12 eV/Å. Atoms tagged 0 stayed where the potentials put them, and those tagged 2 moved as one body. The undoped stacks' and crystalline oxides' values were calculated beforehand in the DFT code, with the same PAW files. A threshold shift is the vacuum step of a blank, which is the same stack with a layer of HfO₂, less this stack's.", "check_against_measurements": "This method missed its check: for six elements, differences between mean shifts were 0.32 V off, where 0.25 was allowed and predicting no change gives 0.44. That supports a large change's direction, and not its size. The other quantities are unchecked. Measured with Al alone, in other stacks: +40 mV for each 10¹⁴/cm² (Suarez-Segovia et al., IEEE Electron Device Letters), and +0.12 V for 0.56 nm of its oxide (Zheng et al., IEEE Transactions on Electron Devices, 2022). No measured shift was compared for Te.", "limits": "There is no silicon channel, gate metal or fixed charge, and the layer was put at the interface by hand. The potentials have no explicit long-range electrostatics. PET-MAD's energies favour large dipoles more than r²SCAN's do, so it probably exaggerates differences between layers. The slab's free faces can set its gap. The melt's height is fixed by an assumed volume for each oxide, which the added thickness mostly repeats.", "note": "This is one small glass. Its step scatters from glass to glass by 0.6 to 1.2 V, depending on the layer, so only the mean of many is a prediction. A state's shares are as the DFT code divides it among the atoms, and another division would give other shares.", "zero_of_the_shifts": "The blank only adds HfO₂ to HfO₂, which should shift nothing, yet its vacuum step lies 0.26 ± 0.05 V from that of the stack with no layer, for an unknown cause. So the zero of these shifts is unsure by about that much, and those from the blank were mostly more negative than the measured ones. This layer's mean shift is negative from the blank and positive from the stack with no layer, so the calculation doesn't show which way it moves a threshold.", "threshold_shift_of_all_cells_V": {"mean": -0.056, "standard_error": 0.079, "cells": 127, "mean_from_the_stack_with_no_layer": 0.21}, "r2SCAN": {"vacuum_step_hafnia_less_silica_eV": -0.427, "slab_gap_eV": 4.04, "highest_filled_state_shares": {"O": 0.95, "Si": 0.0, "Hf": 0.05, "Al": 0.0, "Te": 0.0}, "lowest_empty_state_shares": {"O": 0.51, "Si": 0.13, "Hf": 0.14, "Al": 0.02, "Te": 0.2}, "threshold_shift_V": -0.627, "largest_force_left_eV_per_angstrom": 0.491, "dopants": {"Al": {"effective_coordination_number": 4.13, "oxygen_bond_angstrom": 1.778, "share_of_its_oxygens_on_Si": 0.26, "share_of_its_oxygens_on_Hf": 0.74}, "Te": {"effective_coordination_number": 3.43, "oxygen_bond_angstrom": 1.959, "share_of_its_oxygens_on_Si": 0.29, "share_of_its_oxygens_on_Hf": 0.43}}, "Si_O_Si_bridges": 42, "oxygens_on_one_Si": 11, "O_O_bonds": 0}, "structure_from_the_learned_potentials": {"cell_angstrom": [10.5, 10.5, 29.0], "elements": "O Si O O O Si Si Si Si O O Si O O Si O O Si O O O Si O O O O O Si Si Si O O O O O Si O Si O Si O O O Si Si O O O Si Si O O Si O Si O O O O O O Si O O Si O O O O O O Si Hf O O Hf O Hf O Hf O O Hf O Hf O O O O O Hf Hf Hf O O Hf O O O Hf O Hf O Hf O O O O Hf Hf Hf Hf O Hf O O O Hf O O O O O Hf O Hf O O O O Hf O O O O Hf O O O O O Hf O O Al Te O O O Al O O O Al O O O Al O O O Al O Te Al", "tags": "000101101000011110101101111000110100010111000001100111101000011001010111222211211122221111112221221122221111221112222112212122111112211121222211111111111111111111111", "positions_angstrom": [[9.705, 2.914, 5.444], [5.353, 4.503, 6.854], [2.316, 9.972, 5.968], [6.239, 3.75, 10.681], [0.91, 6.389, 7.784], [9.956, 9.123, 13.282], [7.064, 2.755, 11.635], [0.956, 6.766, 6.185], [1.857, 8.547, 11.268], [6.154, 0.969, 8.05], [7.594, 1.298, 5.882], [10.492, 2.656, 8.594], [0.578, 3.699, 7.498], [6.125, 9.087, 9.32], [4.249, 1.906, 11.914], [1.673, 7.389, 10.161], [1.917, 9.972, 10.451], [9.18, 1.547, 6.22], [5.77, 2.256, 12.544], [6.654, 5.392, 6.475], [0.701, 4.044, 11.95], [3.304, 7.99, 13.884], [1.204, 1.643, 8.972], [3.125, 8.316, 12.284], [0.987, 6.086, 17.77], [4.566, 5.815, 18.163], [10.499, 4.8, 14.879], [7.882, 5.614, 7.481], [3.874, 9.891, 6.505], [2.011, 6.292, 8.97], [0.564, 8.64, 12.231], [6.097, 6.387, 9.901], [5.508, 2.968, 6.338], [2.652, 5.289, 12.728], [10.183, 0.298, 5.871], [0.75, 9.684, 6.434], [4.953, 0.424, 5.802], [6.965, 7.734, 9.446], [9.308, 1.839, 7.819], [2.243, 4.378, 11.459], [9.821, 10.486, 10.02], [3.296, 3.13, 11.434], [0.666, 5.363, 5.362], [6.073, 1.426, 6.484], [3.725, 6.947, 6.667], [9.153, 5.271, 6.636], [5.13, 4.514, 8.476], [2.185, 4.945, 9.904], [9.903, 3.222, 11.505], [10.303, 4.247, 6.177], [4.221, 5.457, 6.21], [9.858, 3.35, 9.888], [0.837, 0.083, 9.399], [7.685, 1.378, 10.986], [6.304, 4.835, 9.522], [3.804, 10.355, 8.069], [10.153, 1.678, 11.915], [2.442, 7.147, 5.731], [4.506, 8.368, 6.43], [0.769, 9.697, 8.067], [0.193, 8.203, 5.968], [0.525, 0.595, 15.628], [6.238, 1.329, 19.838], [7.91, 7.113, 8.131], [4.909, 0.551, 9.019], [6.818, 5.991, 13.035], [7.689, 4.542, 8.702], [4.585, 1.13, 10.439], [3.37, 6.848, 8.264], [4.416, 6.893, 14.388], [7.973, 7.742, 10.85], [9.088, 0.608, 11.313], [0.929, 6.606, 23.2], [0.92, 2.603, 21.632], [0.928, 5.129, 21.816], [4.427, 1.352, 23.212], [6.111, 6.615, 20.051], [2.632, 4.867, 18.245], [2.678, 5.455, 23.632], [2.604, 10.019, 18.033], [6.666, 7.164, 15.487], [0.438, 2.092, 15.076], [6.176, 4.015, 22.106], [6.178, 0.203, 23.638], [0.925, 1.348, 23.211], [7.924, 10.382, 21.817], [4.524, 1.9, 15.402], [2.788, 8.994, 19.871], [1.252, 3.417, 17.911], [8.412, 3.582, 12.104], [6.653, 1.831, 15.75], [0.767, 2.486, 19.502], [7.927, 6.604, 23.202], [4.423, 7.852, 21.624], [0.927, 10.384, 21.81], [7.739, 7.776, 19.459], [2.675, 2.645, 23.586], [7.922, 2.605, 21.626], [10.233, 0.467, 16.993], [7.96, 2.541, 19.514], [6.179, 7.894, 23.58], [7.926, 1.353, 23.21], [4.428, 10.38, 21.823], [2.677, 4.013, 22.11], [8.195, 9.4, 18.164], [4.46, 0.445, 18.174], [5.984, 8.272, 17.975], [9.57, 6.632, 19.188], [6.176, 9.266, 22.108], [9.676, 9.269, 22.096], [4.403, 7.604, 19.38], [1.775, 5.464, 14.53], [9.6, 3.702, 20.002], [4.427, 6.599, 23.207], [2.67, 7.897, 23.577], [9.669, 2.649, 23.588], [7.922, 7.854, 21.617], [0.922, 7.561, 19.488], [2.73, 3.685, 19.99], [9.678, 5.46, 23.63], [4.426, 5.128, 21.817], [2.358, 1.152, 19.334], [9.677, 7.9, 23.567], [4.257, 2.11, 19.476], [4.423, 2.601, 21.627], [2.675, 9.266, 22.102], [3.623, 8.418, 17.381], [9.715, 8.974, 20.047], [2.641, 6.452, 19.636], [6.193, 9.194, 20.068], [6.42, 10.397, 18.377], [9.678, 0.205, 23.628], [6.177, 5.453, 23.63], [0.808, 9.038, 18.136], [6.272, 10.302, 16.079], [5.349, 8.449, 16.105], [2.672, 0.203, 23.631], [6.332, 3.867, 19.786], [7.926, 5.132, 21.814], [0.929, 7.854, 21.613], [6.174, 2.646, 23.581], [9.675, 4.017, 22.111], [9.597, 1.196, 19.369], [3.973, 9.344, 14.603], [9.798, 10.081, 18.504], [9.452, 5.89, 17.33], [2.899, 4.637, 15.947], [8.833, 10.028, 12.482], [0.053, 9.94, 14.522], [6.113, 5.33, 18.848], [9.201, 4.006, 17.132], [4.205, 3.252, 17.828], [7.22, 1.829, 17.609], [5.92, 5.844, 14.617], [1.91, 7.447, 14.52], [8.235, 2.52, 14.957], [7.558, 5.976, 18.077], [9.745, 3.307, 15.499], [3.492, 1.026, 13.003], [5.718, 4.251, 15.383], [9.0, 7.797, 13.582], [3.51, 0.599, 14.705], [2.173, 0.32, 15.914], [7.296, 7.772, 12.659], [4.259, 3.543, 16.078]]}, "structure_after_r2SCAN": {"cell_angstrom": [10.5, 10.5, 29.0], "elements": "O Si O O O Si Si Si Si O O Si O O Si O O Si O O O Si O O O O O Si Si Si O O O O O Si O Si O Si O O O Si Si O O O Si Si O O Si O Si O O O O O O Si O O Si O O O O O O Si Hf O O Hf O Hf O Hf O O Hf O Hf O O O O O Hf Hf Hf O O Hf O O O Hf O Hf O Hf O O O O Hf Hf Hf Hf O Hf O O O Hf O O O O O Hf O Hf O O O O Hf O O O O Hf O O O O O Hf O O Al Te O O O Al O O O Al O O O Al O O O Al O Te Al", "tags": "000101101000011110101101111000110100010111000001100111101000011001010111222211211122221111112221221122221111221112222112212122111112211121222211111111111111111111111", "positions_angstrom": [[9.705, 2.914, 5.444], [5.353, 4.503, 6.854], [2.316, 9.972, 5.968], [6.237, 3.815, 10.706], [0.91, 6.389, 7.784], [9.91, 9.152, 13.153], [7.112, 2.81, 11.598], [0.956, 6.766, 6.185], [1.832, 8.575, 11.155], [6.154, 0.969, 8.05], [7.594, 1.298, 5.882], [10.492, 2.656, 8.594], [0.578, 3.699, 7.498], [6.079, 9.135, 9.314], [4.297, 2.035, 11.831], [1.579, 7.409, 10.089], [1.929, 10.01, 10.384], [9.18, 1.547, 6.22], [5.834, 2.256, 12.529], [6.654, 5.392, 6.475], [0.791, 3.934, 11.904], [3.296, 8.064, 13.664], [1.204, 1.643, 8.972], [3.153, 8.328, 12.066], [0.973, 6.16, 16.881], [4.526, 5.948, 17.681], [10.308, 4.893, 14.52], [7.882, 5.614, 7.481], [3.874, 9.891, 6.505], [2.011, 6.292, 8.97], [0.561, 8.734, 12.133], [6.075, 6.43, 9.842], [5.508, 2.968, 6.338], [2.451, 5.526, 12.706], [10.183, 0.298, 5.871], [0.75, 9.684, 6.434], [4.953, 0.424, 5.802], [6.951, 7.779, 9.411], [9.308, 1.839, 7.819], [2.266, 4.49, 11.486], [9.787, 10.483, 9.951], [3.472, 3.389, 11.53], [0.666, 5.363, 5.362], [6.073, 1.426, 6.484], [3.725, 6.947, 6.667], [9.153, 5.271, 6.636], [5.13, 4.514, 8.476], [2.195, 4.969, 9.904], [9.948, 3.213, 11.467], [10.303, 4.247, 6.177], [4.221, 5.457, 6.21], [9.876, 3.39, 9.859], [0.816, 0.099, 9.376], [7.675, 1.438, 10.892], [6.301, 4.869, 9.516], [3.804, 10.355, 8.069], [10.137, 1.653, 11.833], [2.442, 7.147, 5.731], [4.506, 8.368, 6.43], [0.769, 9.697, 8.067], [0.193, 8.203, 5.968], [0.509, 0.759, 15.302], [6.211, 1.465, 19.358], [7.91, 7.113, 8.131], [4.909, 0.551, 9.019], [6.793, 5.986, 12.739], [7.689, 4.542, 8.702], [4.591, 1.296, 10.351], [3.37, 6.848, 8.264], [4.445, 7.004, 14.163], [7.972, 7.807, 10.763], [9.045, 0.625, 11.224], [0.871, 6.753, 22.689], [0.863, 2.75, 21.121], [0.871, 5.276, 21.306], [4.369, 1.499, 22.702], [6.063, 6.75, 19.579], [2.578, 4.956, 17.749], [2.621, 5.602, 23.122], [2.578, 10.156, 17.604], [6.758, 7.246, 15.025], [0.407, 2.204, 14.644], [6.119, 4.162, 21.595], [6.121, 0.35, 23.128], [0.868, 1.495, 22.701], [7.867, 10.529, 21.307], [4.463, 1.983, 15.044], [2.72, 9.105, 19.394], [1.174, 3.538, 17.416], [8.466, 3.632, 12.025], [6.608, 1.926, 15.253], [0.701, 2.588, 19.008], [7.87, 6.751, 22.692], [4.366, 7.999, 21.114], [0.869, 10.531, 21.3], [7.707, 7.889, 18.952], [2.618, 2.792, 23.076], [7.864, 2.752, 21.116], [10.297, 0.794, 16.722], [7.924, 2.714, 19.001], [6.122, 8.042, 23.069], [7.868, 1.5, 22.7], [4.37, 10.527, 21.313], [2.619, 4.16, 21.6], [8.17, 9.551, 17.659], [4.43, 0.58, 17.716], [6.021, 8.334, 17.509], [9.616, 6.728, 18.585], [6.119, 9.414, 21.597], [9.618, 9.416, 21.586], [4.352, 7.714, 18.89], [1.575, 5.708, 14.526], [9.567, 3.853, 19.491], [4.37, 6.746, 22.697], [2.613, 8.044, 23.067], [9.612, 2.796, 23.078], [7.865, 8.002, 21.107], [0.859, 7.737, 19.003], [2.649, 3.813, 19.494], [9.62, 5.607, 23.12], [4.368, 5.275, 21.306], [2.317, 1.273, 18.881], [9.62, 8.047, 23.057], [4.225, 2.221, 19.035], [4.366, 2.748, 21.116], [2.618, 9.413, 21.592], [3.651, 8.57, 16.966], [9.658, 9.08, 19.538], [2.513, 6.574, 19.059], [6.152, 9.322, 19.553], [6.392, 10.549, 17.91], [9.62, 0.352, 23.117], [6.12, 5.6, 23.12], [0.756, 9.19, 17.639], [6.248, 10.402, 15.605], [5.39, 8.54, 15.68], [2.615, 0.35, 23.12], [6.255, 3.996, 19.307], [7.869, 5.279, 21.304], [0.872, 8.001, 21.103], [6.116, 2.793, 23.071], [9.617, 4.164, 21.601], [9.487, 1.316, 18.989], [3.969, 9.442, 14.3], [9.747, 10.24, 18.073], [9.364, 5.957, 16.763], [2.917, 4.699, 15.551], [8.756, 10.043, 12.382], [-0.055, 9.999, 14.395], [6.057, 5.461, 18.388], [9.075, 4.06, 16.725], [4.162, 3.38, 17.42], [7.168, 1.954, 17.114], [5.91, 5.877, 14.307], [1.902, 7.673, 14.366], [8.226, 2.53, 14.482], [7.524, 6.074, 17.642], [9.666, 3.351, 15.12], [3.43, 1.069, 12.732], [5.744, 4.278, 15.036], [9.022, 7.79, 13.429], [3.482, 0.662, 14.411], [2.136, 0.443, 15.561], [7.291, 7.786, 12.579], [4.249, 3.608, 15.688]]}, "run_times": ["melt and quench of 2 cells with the learned potential PET-MAD, 64 runs (165 atoms): 1,908 to 4,987 s each on 4 vCPUs (AMD EPYC, Intel Xeon).", "r²SCAN relaxation, 128 runs (165 atoms): 108 to 736 s each on 16 vCPUs (AMD EPYC, Intel Xeon).", "HSE06 single point, 4 runs (165 atoms): 373 to 729 s each on 16 vCPUs (AMD EPYC, Intel Xeon)."]}